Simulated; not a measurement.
{"formula": "CeBr2F", "space_group": "R3m", "property": "a calculation that gave no result", "of": {"calculation": "a calculation of field gradients", "settings": {"element": "Br", "spin_orbit": false}}, "method": {"name": "a calculation of field gradients, for the crystal as relaxed in r²SCAN+rVV10", "program": "dft"}, "notes": ["The remaining notes are on the crystal's structure and ground state.", "r²SCAN leaves the 4f electron of trivalent Ce at the Fermi level, which can make an insulator a metal. A partly filled 4f shell has several states in r²SCAN, and a calculation can end in one that is up to 0.1 eV per atom above the lowest.", "r²SCAN+rVV10 can choose the wrong magnetic order, or give one to a crystal that really has none."], "caution": "The crystal's structure or ground state is in some doubt; see the notes after the results.", "structure": {"cell": {"a": 4.159, "c": 20.989}, "sites": [["Ce", "3a", 0, 0, 0], ["Br", "3a", 0, 0, 0.2401], ["Br", "3a", 0, 0, 0.4265], ["F", "3a", 0, 0, 0.6666]], "relaxed_in": "r²SCAN+rVV10", "starting_structure": "a calculated one from the Alexandria database"}, "ground_state": {"method": "r²SCAN+rVV10", "program": "dft", "energy_above_hull_meV_per_atom": 0, "magnetic_order": "ferromagnetic", "kind_of_order_is_decided_in_this_method": false}, "notes_on_the_results": {"notes": ["The electrons settled in another state when they were calculated again.", "The remaining notes are on the crystal's structure and ground state.", "The crystal's relaxation began in space group Cm with 4 atoms in the primitive cell, and ended within 0.03 Å of the higher symmetry of space group R3m.", "The magnetic order is undecided, since the lowest states are too close to rank with confidence.", "The gap depends on the order: in r²SCAN+rVV10 and on the same k-points, another state, with opposed spins and no net moment, has a gap that is 0.07 eV wider.", "Beside the open 4f shell of trivalent Ce, the gap in r²SCAN+rVV10 usually opens at the 4f levels, and one of this size was typically a third of HSE06's in our tests."]}, "run_times": {"this_calculation": ["r²SCAN+rVV10 single point with electric field gradients, 2 runs (16 atoms, 5×5×5 k-mesh, spin-polarised): 4.7 to 6.1 min each on 16 vCPUs (Intel Xeon)."]}}